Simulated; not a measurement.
{"formula": "Mn3Al", "space_group": "Fm-3m", "property": "magnetic ground state among collinear orders", "method": {"name": "r²SCAN", "program": "dft", "known_error": "On metals of V to Ni other than oxides and halides in our tests, it told rightly whether a magnet has a net moment or is an antiferromagnet in 82 of 96, made strong magnets' net moments 14% too large on average, and gave moments to 13 of 22 that have no magnetic order. Its competing phases and elements may have used any of our builds. Put on one zero, their energies agreed within 0.13 meV per atom in nine of ten, but about one magnetic run in fifty ended in another state."}, "notes": ["The moments are spins alone, and a site's is that within a sphere whose radius is about 0.4 of its atom's shortest bond.", "A label such as Mn1 counts that element's sites, in the structure's order.", "Moments that are too large can reverse the polarisation's sign, as they do in iron.", "In our tests r²SCAN made most magnetic metals' net moments too large, a few by over half. A weak moment can be several times too large, and even a large one may not be real.", "r²SCAN's large moments on Mn made several metals' volumes over 5% too large in our tests."], "caution": "Some of these results are doubtful; see the notes after them.", "values": {"magnetic_order": "ferrimagnetic", "kind_of_order_is_decided_in_this_method": false, "net_moment_μB_per_formula_unit": 3.76, "magnetisation_T": 0.74, "site_moments_μB": {"Mn1": -3.72, "Mn2": 3.74, "Al": -0.09}, "spin_polarisation_at_fermi_level_percent": -8, "list_of_orders": [{"order": "the ground state's order (spins opposed in all of the Mn1–Mn2 pairs at 2.67 Å and none of the Mn2–Mn2 pairs at 3.09 Å)", "energy_meV_per_magnetic_atom": -169}, {"order": "spins opposed in 1/4 of the Mn1–Mn2 pairs at 2.67 Å and half of the Mn2–Mn2 pairs at 3.09 Å", "energy_meV_per_magnetic_atom": -70}, {"order": "spins opposed in half of the Mn1–Mn2 pairs at 2.67 Å and 2/3 of the Mn2–Mn2 pairs at 3.09 Å", "energy_meV_per_magnetic_atom": -47}, {"order": "parallel spins", "energy_meV_per_magnetic_atom": 0}]}, "structure": {"cell": {"a": 6.173}, "sites": [["Mn", "4a", 0, 0, 0], ["Mn", "8c", 0.25, 0.25, 0.25], ["Al", "4b", 0.5, 0.5, 0.5]], "relaxed_in": "r²SCAN", "starting_structure": "a calculated one from the Materials Project"}, "ground_state": {"method": "r²SCAN", "program": "dft", "energy_above_hull_meV_per_atom": 26}, "notes_on_the_results": {"notes": ["By their coarse meshes of k-points, the list's energies can be several meV off.", "The polarisation is averaged over about 0.1 eV, and is negative since it favours the minority spin.", "The crystal lies 26 meV per atom above another structure of this formula, one from our own calculations in space group I4/mmm.", "The magnetic order is undecided, since the lowest states are too close to rank with confidence. One of them has opposed spins and no net moment, and the values are for another. Spins are opposed in all of the Mn1–Mn2 pairs at 2.67 Å and in none of the Mn2–Mn2 pairs at 3.09 Å.", "This is the lowest state found from 24 collinear starts. The list's distances and energies, per Mn, are from rougher runs with fewer k-points, on one structure close to the final one. With the two compared states relaxed and with the full k-points, this state lies 128 meV per Mn below the state whose large Mn spins are parallel. The list leaves out further states, from −18.1 up."]}}